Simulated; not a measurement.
{"formula": "TiNb2", "space_group": "C2/m", "property": "electric field gradients and quadrupole couplings", "method": {"name": "r²SCAN", "program": "dft", "known_error": "In our tests on 74 crystals, 83 quadrupole couplings of various elements lay typically 10% from the measured ones, and within 25% four times in five, though small ones can be far off."}, "notes": ["The gradients are for atoms at rest. Vzz is the tensor's principal value of largest size. A coupling is the size of eQVzz/h, for the isotope's tabulated quadrupole moment Q (Stone, IAEA, INDC(NDS)-0833, 2021). A site's number counts its element's sites in the structure's order."], "caution": "Some of these results are doubtful; see the notes after them.", "values": {"sites": {"Ti": {"Vzz_1e21_V_per_m2": -1.18, "asymmetry": 0.32, "isotope": "49Ti", "quadrupole_coupling_size_MHz": 7.08, "highest_NQR_line_MHz": 1.5}, "Nb1": {"Vzz_1e21_V_per_m2": 4.99, "asymmetry": 0.72, "Vzz_axis": "along a", "isotope": "93Nb", "quadrupole_coupling_size_MHz": 38.6, "highest_NQR_line_MHz": 6.16}, "Nb2": {"Vzz_1e21_V_per_m2": 6.53, "asymmetry": 0.45, "Vzz_axis": "at 40° to its shortest bond (to Nb)", "isotope": "93Nb", "quadrupole_coupling_size_MHz": 50.5, "highest_NQR_line_MHz": 8.28}}}, "structure": {"cell": {"a": 13.285, "b": 3.349, "c": 4.786, "beta": 94.2}, "sites": [["Ti", "4i", 0.085, 0, 0.2137], ["Nb", "4i", 0.2449, 0, 0.7491], ["Nb", "4i", 0.4213, 0, 0.2757]], "relaxed_in": "r²SCAN", "starting_structure": "a calculated one from the Alexandria database"}, "ground_state": {"method": "r²SCAN", "program": "dft", "energy_above_hull_meV_per_atom": 53, "magnetic_order": "none"}, "notes_on_the_results": {"notes": ["By Löwdin's projections, Nb1's d orbitals hold 4.44 electrons, and dxy + dx²−y² − (dxz + dyz)/2 − dz² is −0.08, with z along the axis of Vzz; Nb2's d orbitals hold 4.51 electrons, and dxy + dx²−y² − (dxz + dyz)/2 − dz² is −0.04, with z along the axis of Vzz. These counts move charge from anions to cations, so they compare only between sites with like neighbours, and to about 0.03 electron. A positive imbalance makes Vzz more positive, but uneven p orbitals, which aren't counted, often outweigh it.", "At Ti, a coarser mesh of k-points may change the gradient by up to a quarter, or by 0.04 × 10²¹ V/m² where it is small."]}, "run_times": {"this_property": ["r²SCAN single point with electric field gradients, 2 runs (6 atoms): 14 s (1,760 k-points) and 26 s (4,200 k-points) on 16 vCPUs (AMD EPYC).", "r²SCAN single point (6 atoms, 864 k-points): 27 s on 4 vCPUs (AMD EPYC).", "Together these used 12 vCPU-minutes."]}}